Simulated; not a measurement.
{"formula": "FePaMoO6", "space_group": "P-31c", "property": "effective masses", "method": {"name": "r²SCAN+U without spin–orbit coupling or phonons, as the bare bands' conductivity masses, averaged over each edge's carriers at 300 K", "program": "The DFT code and BoltzTraP2 26.3.1", "known_error": "We have no test on magnets or on f bands, whose masses depend strongly on the functional and the U."}, "notes": ["A carrier's mass is the harmonic mean over directions.", "The distance to the next band is the least at one k-point, among the states within 0.1 eV of the edge.", "A density-of-states mass is that of one band with both spins which would hold as many carriers.", "The moments are held in their order, which a real crystal may have lost at 300 K. Another order, even of nearly the same energy, can halve or double a heavy mass.", "These masses can depend strongly on the U, and with the same U two codes differed by a quarter in one of our tests. Real carriers in such a crystal may hop as small polarons, which are left out.", "In reality an actinide's 5f bands are much changed by spin–orbit coupling and by correlation, which are left out, so the figures for any edge that is made of them are only a rough guide.", "The remaining notes are on the crystal's structure and ground state.", "Few compounds of Pa have been made, so a missing competing phase is likelier than usual.", "The gap in r²SCAN+U may be too narrow, but a U on Mo or W can also open a gap in a crystal that is really a metal.", "r²SCAN+U can choose the wrong magnetic order, or give one to a crystal that really has none."], "values": {"electron_mass_mₑ": 1.3, "electron_masses_by_direction_mₑ": {"in the ab plane": 1.1, "along c": 1.8}, "electron_density_of_states_mass_mₑ": 0.74, "effective_density_of_conduction_states_at_300_K_per_cm3": 1.6e+19, "conduction_bottom_at": "Γ", "distance_to_the_next_conduction_band_of_its_spin_eV": 0.32, "distance_to_the_conduction_bottom_of_the_other_spin_eV": 1.13, "hole_mass_mₑ": 1.6, "hole_masses_by_direction_mₑ": {"in the ab plane": 1.9, "along c": 1.2}, "hole_density_of_states_mass_mₑ": 1.7, "effective_density_of_valence_states_at_300_K_per_cm3": 5.4e+19, "valence_top_at": "Γ", "distance_to_the_next_valence_band_of_its_spin_eV": 0.0, "distance_to_the_valence_top_of_the_other_spin_eV": 1.33}, "structure": {"cell": {"a": 5.39, "c": 8.731}, "sites": [["Fe", "2b", 0, 0, 0], ["Pa", "2c", "1/3", "2/3", 0.25], ["Mo", "2d", "2/3", "1/3", 0.25], ["O", "12i", 0.0221, 0.3404, 0.6261]], "relaxed_in": "r²SCAN+U (U = 2.5 eV on Fe and 2.7 eV on Mo)", "starting_structure": "a calculated one from the Alexandria database"}, "ground_state": {"method": "r²SCAN+U", "program": "dft", "energy_above_hull_meV_per_atom": 201, "magnetic_order": "ferrimagnetic"}, "notes_on_the_results": {"notes": ["Two bands of one spin meet at the valence top, to within 5 meV."]}, "run_times": {"this_property": ["r²SCAN+U single point with band energies, 5 runs (18 atoms, 245 k-points, spin-polarised): from 34 s (bands at 99 k-points) to 2.0 min (bands at 320 k-points) on 16 vCPUs, summing to 5.5 min.", "BoltzTraP2, band interpolation and Boltzmann transport (18 atoms, 6 bands, 347 irreducible k-points): 10 s on 4 vCPUs (AMD EPYC).", "Together these used 89 vCPU-minutes."]}}